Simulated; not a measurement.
{"formula": "Rb2Li14Pb3O14", "space_group": "Immm", "property": "point defect", "of": {"defect": "O vacancy", "site": ["O", "8m", 0.2915, 0, 0.2497]}, "method": {"name": "HSE06 supercell at one k-point, with the atoms held where r²SCAN left them after a search in PBEsol, and corrected for its size", "program": "VASP 6.6.1, with our DFT code for the band gap and the permittivities, and pydefect 0.10.1 for the correction", "known_error": "Seven anion vacancies' levels were 0.5 eV from measured ones on average."}, "notes": ["The remaining notes are on the crystal's structure and ground state.", "The gap in r²SCAN is typically 20 to 30% too narrow, by our tests."], "caution": "Some of these results are doubtful; see the notes after them.", "structure": {"cell": {"a": 7.27, "b": 7.958, "c": 12.837}, "sites": [["Rb", "4e", 0.2671, 0, 0], ["Li", "4g", 0, 0.3421, 0], ["Li", "8l", 0, 0.3547, 0.2688], ["Li", "16o", 0.2273, 0.344, 0.1345], ["Pb", "2c", 0.5, 0.5, 0], ["Pb", "4i", 0, 0, 0.228], ["O", "4f", 0.2048, 0.5, 0], ["O", "8l", 0, 0.187, 0.3728], ["O", "8l", 0, 0.2184, 0.1289], ["O", "8m", 0.2915, 0, 0.2497]], "relaxed_in": "r²SCAN", "starting_structure": "a calculated one from the Materials Project"}, "values": {"host_band_gap_eV": 3.42, "stable_charges": [2, 1, 0], "further_charges_may_be_stable": true, "transition_levels": [{"charges": "+2/+1", "above_valence_band_eV": 1.79, "below_conduction_band_eV": 1.63}, {"charges": "+1/0", "above_valence_band_eV": 1.91, "below_conduction_band_eV": 1.51}]}, "ground_state": {"method": "r²SCAN", "program": "our DFT code", "energy_above_hull_meV_per_atom": 0, "magnetic_order": "none"}, "notes_on_the_results": {"notes": ["Charges from +2 to 0 were calculated, in a supercell of 132 atoms whose images lie 10.8 Å apart. There, at one mean-value k-point, away from Γ, VASP relaxed eight defect structures with PBEsol, and then, with r²SCAN, the best at each charge that the defect held. A relaxation stops, often at its first step in the second functional, once it is predicted to gain under 4 meV more in the first or 8 meV in the second, and that gain is counted. One that runs out of steps may have up to 50 meV left. The size correction (after Kumagai and Oba) uses a static permittivity of 8.5 to 14.4 by axis. Of three sites it is on the one that is lowest at a charge of +2, by 0.11 and 0.23 eV in PBEsol. Its other charges were started only there, and on another site its levels may differ. Of the four sites that O has, only three were calculated.", "VASP then ran HSE06 on three of the defect's structures and on the perfect cell, with the atoms held. Those are the states that were stable in r²SCAN or might become so, and the hybrid hasn't tested any other charge. The valence-band top is the perfect cell's highest level, moved by r²SCAN's step from its k-point to the true top, and the gap of 3.4 eV is HSE06's by our DFT code. These values leave out spin–orbit coupling, which widens the ground state's gap by 0.02 eV.", "As the Fermi level rises through the gap, the defect's charge goes from +2 to +1, then 0. (+2/+1) lies 1.79 eV above the valence-band top and 1.63 eV below the conduction-band bottom. (+1/0) lies 1.91 eV above the valence-band top and 1.51 eV below the conduction-band bottom. No negative state was found to be stable in the gap.", "Counting from the valence-band top, the study from r²SCAN's energies, in the same gap, has (+2/+1) at 1.68 eV; (+1/0) at 1.85 eV.", "At a charge of +2, its 4 nearest Li (at first 1.93 Å away) move about 0.35 Å outwards, and its nearest Pb (at first 2.14 Å away) moves about 0.2 Å outwards. At a charge of +1, with one unpaired electron and 92% of the atoms' spin on one Pb and four O, its 4 nearest Li (at first 1.93 Å away) move about 0.3 Å outwards, and its nearest Pb (at first 2.14 Å away) moves by under 0.05 Å on average. At a charge of 0, its 4 nearest Li (at first 1.93 Å away) move about 0.25 Å outwards, and its nearest Pb (at first 2.14 Å away) moves about 0.2 Å inwards.", "No run was made at a negative charge, since the search stops where PBEsol shows no level of the defect's own for more electrons, so such a state isn't ruled out.", "The charge +1 is stable by only 0.06 eV, which is within this method's error, so it may not be stable at all. In such a compound of Pb, HSE06's gap may be too wide as well as too narrow, and the levels' depths err with it."]}, "run_times": {"this_property": ["Our DFT code, r²SCAN single point (33 atoms, 32 k-points): 19 s on 4 vCPUs (AMD EPYC).", "Our DFT code, HSE06 single point with band energies (33 atoms, 32 k-points, bands at 2 k-points): 2.3 min on 16 vCPUs (AMD EPYC).", "Our DFT code, r²SCAN single point with band energies (33 atoms, 4×4×4 k-mesh, bands at 4 k-points): 7 s on 16 vCPUs (AMD EPYC).", "Our DFT code, r²SCAN DFPT Γ-point phonons, permittivity and Born charges with their ground state (33 atoms, 48 k-points, further k-points of its own for the field's response): 89 s on 16 vCPUs (AMD EPYC).", "pydefect, finite-size charge corrections, 10 runs: 2 to 3 s each on 4 vCPUs, summing to 26 s.", "Its runs, timed or not, include those on the perfect crystal, and the semilocal search for the defect's structures."]}}